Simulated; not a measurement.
{"formula": "Ba2FeTaO6", "space_group": "Fm-3m", "property": "refractive index and optical absorption", "method": {"name": "r²SCAN+U by independent particles, moved to HSE06's gap, without excitons, local fields, phonons or spin–orbit coupling", "program": "dft", "known_error": "We have no test on magnets, and in our tests on 54 other crystals with direct gaps over 1.2 eV, it missed the refractive index measured below the gap by 3% on average."}, "notes": ["In a magnet one shift for all transitions is crude, and those within an ion's own shell, which colour many such crystals, are missing. Its magnetic order, with its orbitals, has less symmetry than the given structure, and so adds to any difference between polarisations. Domains, or warmth, would average that part out.", "Spin–orbit coupling, which is left out, narrows the band gap by an estimated 0.07 eV, and may move the onsets by as much.", "The onsets share the error of HSE06's gap. In our tests on 44 magnetic insulators of 3d metals, HSE06 missed the measured gap, mostly an edge of absorption, by 0.7 eV on average, and was usually too wide.", "The remaining notes are on the crystal's structure and ground state.", "In our tests on oxides, the gap in r²SCAN with a U missed measured ones by 0.5 eV on average, and was about as often too wide as too narrow.", "r²SCAN+U can choose the wrong magnetic order, or give one to a crystal that really has none."], "caution": "Some of these results are doubtful; see the notes after them.", "structure": {"cell": {"a": 8.119}, "sites": [["Ba", "8c", 0.25, 0.25, 0.25], ["Fe", "4a", 0, 0, 0], ["Ta", "4b", 0.5, 0.5, 0.5], ["O", "24e", 0.2538, 0, 0]], "relaxed_in": "r²SCAN+U (U = 2.5 eV on Fe)", "starting_structure": "a calculated one from the Materials Project"}, "values": {"refractive_index_at_long_wavelengths": 2.17, "electronic_permittivity": 4.7, "refractive_index_at_589_nm": 2.25, "abbe_number": 19, "onset_of_direct_absorption_at_1_per_μm_eV": 3.5, "onset_above_band_gap_eV": 0.06, "onset_of_direct_absorption_at_10_per_μm_eV": 3.91, "direct_absorption_at_589_nm_per_μm": 0, "efficiency_of_an_ideal_solar_cell_0.5_μm_thick_by_direct_absorption_percent": 1.3}, "ground_state": {"method": "r²SCAN+U", "program": "dft", "energy_above_hull_meV_per_atom": 0, "magnetic_order": "antiferromagnetic"}, "notes_on_the_results": {"notes": ["Every transition is moved up by 0.93 eV, which makes the least direct gap 3.46 eV, as in HSE06. The band gap in HSE06 is 3.44 eV, and without phonons nothing is absorbed between the two.", "The transition across r²SCAN+U's least direct gap is weak: its Kane energy 2|p|²/m is 0.26 eV, as a mean over polarisations. That is summed over the 2 transitions within about 0.03 eV of the lowest. The first transition at that point whose mean Kane energy is 1 eV or more lies 1.04 eV higher.", "Some polarisation reaches 1 per μm at 3.49 eV, and at 3.62 eV all of them do, a spread of 0.13 eV.", "Up to 10 eV, the mean ε₂, smoothed, has peaks of 6.7 at 4.9 eV and 6.6 at 7.0 eV.", "The order of its spins splits polarisations that the given structure makes alike, so the spread of the onsets is unsure, and the birefringence may owe something to that order."]}, "run_times": {"this_property": ["HSE06 single point (20 atoms, 32 k-points, spin-polarised): 31 s on 16 vCPUs (AMD EPYC).", "r²SCAN+U single point with independent-particle optics, 2 runs (20 atoms, 256 k-points, spin-polarised): 35 s (1 k-point for the optics, 72 empty bands) and 13 min (99 empty bands) on 16 vCPUs (AMD EPYC).", "Together these used 3.8 vCPU-hours."]}}